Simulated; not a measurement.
{"formula": "Ti12Ga3Sn", "space_group": "Pmmm", "property": "altermagnetism and spin splitting", "method": {"name": "r²SCAN", "program": "dft", "known_error": "Its classing of a given order agreed with a second analysis for all 137 antiferromagnets in our tests, so it is as sure as the calculated order and structure."}, "notes": ["In the calculated order, spins are parallel out to 2.55 Å, and opposed in all of the Ti1–Ti1 pairs at 2.57 Å and in all of the Ti2–Ti2 pairs at 2.64 Å. An element's sites are numbered as they come in the structure. The real crystal's pattern can be another.", "The values leave out spin–orbit coupling.", "The remaining notes are on the crystal's structure and ground state.", "r²SCAN can give a metal moments that are too large, or that the real one lacks, and can choose the wrong order."], "caution": "The crystal's structure or ground state is in some doubt; see the notes after the results.", "values": {"is_altermagnet": false, "largest_spin_moment_within_a_sphere_μB": 0.69}, "structure": {"cell": {"a": 5.119, "b": 5.112, "c": 10.219}, "sites": [["Ti", "2i", 0.2487, 0, 0], ["Ti", "2j", 0.2426, 0, 0.5], ["Ti", "2r", 0, 0.5, 0.1221], ["Ti", "2r", 0, 0.5, 0.3691], ["Ti", "4v", 0.5, 0.248, 0.2433], ["Ga", "1f", 0.5, 0.5, 0], ["Ga", "2q", 0, 0, 0.2498], ["Sn", "1h", 0.5, 0.5, 0.5]], "relaxed_in": "r²SCAN", "starting_structure": "a calculated one from the Alexandria database"}, "ground_state": {"method": "r²SCAN", "program": "dft", "energy_above_hull_meV_per_atom": 21, "magnetic_order": "antiferromagnetic", "kind_of_order_is_decided_in_this_method": false}, "notes_on_the_results": {"notes": ["It isn't an altermagnet, since a translation takes one spin's atoms to the other's, which makes the two spins' bands the same at every k-point. None of the orders that were searched is one.", "The remaining notes are on the crystal's structure and ground state.", "The magnetic order is undecided, since the lowest states are too close to rank with confidence."]}}